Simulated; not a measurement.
{"formula": "Mg2MnTi3S8", "space_group": "R-3m", "property": "surface energy and work function", "of": {"face": "(0 1 -1 2)", "terminations": ["Ti2S4, with Mg at 1.30 Å beneath it as cut", "Mg, with 2 S at 1.16 Å beneath it as cut"]}, "method": {"name": "r²SCAN on a slab", "program": "dft", "known_error": "In our r²SCAN tests on four faces of Fe and Ni, work functions were 0.25 to 1.0 eV too low, and Fe's mean surface energy matched measurement; other magnets' are untested."}, "notes": ["The slab was started in the crystal's magnetic order, and no other was tried at the face.", "The surface stress is rough: in our test on one face of a metal, it went from 0.8 to 1.9 N/m with the mesh and the thickness.", "The moments are sizes, for each element's outermost atoms, however deep those lie. Each is within a sphere whose radius is about 0.4 of its atom's shortest bond, so a change in that bond at the face changes the value by that alone.", "The cut breaks 5.6 Ti–S (2.47 to 2.51 Å), 3.7 Mg–S (2.41 to 2.45 Å) and 1.9 Mn–S (2.54 Å) bonds per nm², for the two new faces together.", "The slab's two sides differ, so its energy and stress are their means, and any pair of numbers is in the order of the terminations.", "The slab is bare and stoichiometric. A learned potential (PET-OMat) chose its cut and starting positions, from which r²SCAN relaxed it, with its middle held. A reconstruction may have been missed, and no other thickness was tried.", "The remaining notes are on the crystal's structure and ground state.", "Without a U, r²SCAN can turn an insulating sulfide or selenide with moments into a metal, as r²SCAN did GaV₄S₈ in our tests, though most such metals had no gap in HSE06 either.", "r²SCAN can give a metal moments that are too large, or that the real one lacks, and can choose the wrong order."], "caution": "Some of these results are doubtful; see the notes after them.", "structure": {"cell": {"a": 7.261, "c": 18.287}, "sites": [["Mg", "6c", 0, 0, 0.3757], ["Mn", "3a", 0, 0, 0], ["Ti", "9d", 0.5, 0, 0.5], ["S", "6c", 0, 0, 0.2418], ["S", "18h", 0.1546, 0.8454, 0.0894]], "relaxed_in": "r²SCAN", "starting_structure": "a calculated one from the Alexandria database", "slab": {"atoms": 28, "thickness_A": 10.4, "surface_cell": {"a": 7.26, "b": 7.4, "gamma": 90.0}}}, "values": {"mean_surface_energy_J_per_m2": 0.54, "work_function_eV": [5.0, 4.11], "mean_tensile_surface_stress_averaged_over_directions_N_per_m": 1.4, "outer_atoms_move_out_from_slab_middle_A": [{"S": {"least": -0.01, "greatest": 0.21}, "Ti": -0.18}, {"Mg": -1.07}], "moment_within_spheres_of_topmost_atoms_μB": [{"Ti": 0.28, "Mn": 4.29}, {"Ti": 0.48, "Mn": 4.32}], "their_moment_within_spheres_in_the_crystal_μB": [{"Ti": 0.61, "Mn": 4.25}, {"Ti": 0.61, "Mn": 4.25}]}, "ground_state": {"method": "r²SCAN", "program": "dft", "energy_above_hull_meV_per_atom": 67, "magnetic_order": "ferromagnetic", "kind_of_order_is_decided_in_this_method": false}, "notes_on_the_results": {"notes": ["Those differ slightly, which adds to the error of any difference between the runs, and can by itself fail a check.", "Relaxing moves Mg atoms by up to 1.7 Å, so the values are of a face that has rearranged, and may no longer end as it was cut.", "Another cut of this face gives 0.58 J/m², as the mean of its two sides.", "The remaining notes are on the crystal's structure and ground state.", "The magnetic order is undecided, since the lowest states are too close to rank with confidence."]}, "run_times": {"this_property": ["The learned potential PET-OMat, first guess at the structure, which DFT may not use (14 atoms): 9 s on 4 vCPUs (AMD EPYC).", "The learned potential PET-OMat, screening and relaxations of candidate slabs, 3 runs (at most 96 atoms): from 1.8 min (1 face) to 8.9 min (13 faces) on 16 vCPUs, summing to 15 min.", "r²SCAN relaxation in a fixed cell, 3 runs (spin-polarised, cell with vacuum): from 60 s (28 atoms, 25 k-points, 6 steps) to 7.8 min (56 atoms, 15 k-points, 11 steps) on 16 vCPUs, summing to 12 min.", "r²SCAN single point, 8 runs (spin-polarised): from 76 s (28 atoms, 416 k-points) to 8.9 min (56 atoms, 32 k-points, cell with vacuum) on 16 vCPUs, summing to 25 min.", "r²SCAN relaxation in a fixed cell (56 atoms, 15 k-points, spin-polarised, cell with vacuum, 12 steps): 86 min on 16 vCPUs (Intel Xeon).", "r²SCAN single point with band energies (56 atoms, 40 k-points, bands at 17 k-points, spin-polarised, cell with vacuum): 15 min on 16 vCPUs (Intel Xeon).", "Together these used 41 vCPU-hours.", "These runs were for 4 cuts of its faces together."]}}